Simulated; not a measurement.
{"formula": "RuInSn2", "space_group": "Cmcm", "property": "Mössbauer parameters", "of": {"nucleus": "99Ru"}, "method": {"name": "r²SCAN", "program": "dft", "known_error": "In our tests its isomer shifts missed 11 measured ones by 0.06 mm/s on average, of a range of 1.9."}, "notes": ["The parameters are for atoms at rest. Velocities are for the γ ray of 89.4 keV. The coupling is eQVzz, for the excited level's tabulated quadrupole moment Q of +231 mb (Stone, IAEA, INDC(NDS)-0833, 2021).", "The isomer shift is against Ru metal, from the density at the nucleus by a straight line that is fitted to the measured shifts of 11 sites. Four of those are complex ions, which we calculated in salts of our own choice. We haven't compared this nucleus's calculated couplings with measured ones.", "Spin–orbit coupling is left out, which can move the gradients at and beside In and Sn. In our tests it moved some heavy elements' by next to nothing, and Bi's in Bi₂Se₃ by over half.", "The remaining notes are on the crystal's structure and ground state.", "r²SCAN puts grey tin, the reference for Sn, about 0.1 eV per atom too far below white tin, the metal (against the real difference in Mehl et al., arXiv:2010.07168). So a metal's formation energy can be about 0.1 eV too high for each Sn atom, as our fit to measured intermetallics also finds, with a wide scatter. That changes its energy above the hull only where elemental Sn is a competing phase."], "values": {"sites": {"Ru": {"isomer_shift_mm_per_s": -0.61, "quadrupole_coupling_mm_per_s": -0.24, "Vzz_1e21_V_per_m2": -3.08, "asymmetry": 0.46, "Vzz_axis": "along c"}}}, "structure": {"cell": {"a": 4.039, "b": 9.761, "c": 8.522}, "sites": [["Ru", "4c", 0, 0.2194, 0.25], ["In", "4c", 0, 0.934, 0.25], ["Sn", "8f", 0, 0.3566, 0.5473]], "relaxed_in": "r²SCAN", "starting_structure": "a calculated one from the Alexandria database"}, "ground_state": {"method": "r²SCAN", "program": "dft", "energy_above_hull_meV_per_atom": 74, "magnetic_order": "none"}, "notes_on_the_results": {"notes": ["By Löwdin's projections, Ru's d orbitals hold 7.63 electrons, and dxy + dx²−y² − (dxz + dyz)/2 − dz² is +0.05, with z along the axis of Vzz. These counts move charge from anions to cations, so they compare only between sites with like neighbours, and to about 0.03 electron. A positive imbalance makes Vzz more positive, but uneven p orbitals, which aren't counted, often outweigh it."]}, "run_times": {"this_property": ["r²SCAN single point with electric field gradients, 2 runs (8 atoms): 13 s (1,152 k-points) and 16 s (2,520 k-points) on 16 vCPUs (AMD EPYC).", "r²SCAN single point (8 atoms, 576 k-points): 31 s on 4 vCPUs (AMD EPYC).", "Together these used 9.8 vCPU-minutes."]}}